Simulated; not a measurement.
{"formula": "Ba2MnTiO6", "space_group": "Fm-3m", "property": "effective masses", "method": {"name": "r²SCAN+U without spin–orbit coupling or phonons, as the bare bands' conductivity masses, averaged over each edge's carriers at 300 K", "program": "The DFT code and BoltzTraP2 26.3.1", "known_error": "We have no test on magnets, whose masses depend strongly on the functional and the U."}, "notes": ["The distance to the next band is the least at one k-point, among the states within 0.1 eV of the edge.", "The moments are held in their order, which a real crystal may have lost at 300 K. Another order, even of nearly the same energy, can halve or double a heavy mass.", "These masses can depend strongly on the U, and with the same U two codes differed by a quarter in one of our tests. Real carriers in such a crystal may hop as small polarons, which are left out.", "The remaining notes are on the crystal's structure and ground state.", "In our tests on oxides, the gap in r²SCAN with a U missed measured ones by 0.5 eV on average, and was about as often too wide as too narrow.", "r²SCAN+U can choose the wrong magnetic order, or give one to a crystal that really has none."], "caution": "The crystal's structure or ground state is in some doubt; see the notes after the results.", "values": {"electron_mass_mₑ": 1.1, "electron_density_of_states_mass_mₑ": 6.8, "effective_density_of_conduction_states_at_300_K_per_cm3": 4.4e+20, "distance_to_the_next_conduction_band_of_its_spin_eV": 0.0, "hole_mass_mₑ": 2.1, "hole_density_of_states_mass_mₑ": 6.8, "effective_density_of_valence_states_at_300_K_per_cm3": 4.4e+20, "distance_to_the_next_valence_band_of_its_spin_eV": 0.0}, "structure": {"cell": {"a": 7.899}, "sites": [["Ba", "8c", 0.25, 0.25, 0.25], ["Mn", "4a", 0, 0, 0], ["Ti", "4b", 0.5, 0.5, 0.5], ["O", "24e", 0.2471, 0, 0]], "relaxed_in": "r²SCAN+U (U = 1.7 eV on Mn and 1.4 eV on Ti)", "starting_structure": "a calculated one from the Alexandria database"}, "ground_state": {"method": "r²SCAN+U", "program": "dft", "energy_above_hull_meV_per_atom": 64, "magnetic_order": "antiferromagnetic"}, "notes_on_the_results": {"notes": ["Two bands of one spin meet at the conduction bottom, to within 5 meV.", "Three bands of one spin meet at the valence top, to within 5 meV.", "The magnetic cell is twice as large as the crystal's primitive cell. That folds the bands, so the next band can be the same one, brought from another wavevector.", "The remaining notes are on the crystal's structure and ground state.", "The crystal lies 64 meV per atom above another structure of this formula, one from our own calculations in space group R3m.", "In rougher runs, whose k-points may differ, another magnetic order lies only 1.7 meV per Mn above the one that is given, and has a gap in r²SCAN+U that is about 0.5 eV narrower."]}, "run_times": {"this_property": ["r²SCAN+U single point with band energies, 7 runs (20 atoms, 256 k-points, spin-polarised): from 15 s (bands at 1 k-point) to 67 s (bands at 320 k-points) on 16 vCPUs (AMD EPYC), summing to 4.3 min.", "BoltzTraP2, band interpolation and Boltzmann transport (20 atoms, 24 bands, 585 irreducible k-points): 31 s on 4 vCPUs (AMD EPYC).", "Together these used 71 vCPU-minutes."]}}